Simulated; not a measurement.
{"formula": "BaMgAsF", "space_group": "P4/nmm", "property": "point defect", "of": {"defect": "Al on Mg's site"}, "method": {"name": "r²SCAN supercell at one k-point, searched from several starting structures in PBEsol, relaxed in VASP, given its energies by single points in our DFT code, corrected for its size, and set against HSE06's band edges", "program": "VASP 6.6.1 for the supercells' structures, with our DFT code for their energies, our DFT code for the band edges and the permittivity, and pydefect 0.10.1 for the correction", "known_error": "Twenty donors' levels were 0.15 eV from measured ones on average, but the seven deeper than 0.1 eV were 0.4 off and the worst 1.4; formation energies were 0.5 eV off for Schottky and Frenkel pairs, nearly all in halides, and a like calculation of neutral oxygen vacancies was 0.8 eV off. All those tests but the oxygen vacancies' had VASP's energies for the supercells, and not our DFT code's. The cells weren't relaxed again in our DFT code, which would usually change the energies only slightly."}, "notes": ["Charges from +1 to −1 were calculated, in a supercell of 48 atoms whose images lie 9.8 Å apart. There, at one mean-value k-point, away from Γ, VASP relaxed ten defect structures with PBEsol, and then, with r²SCAN, the best at each charge that the defect held. A relaxation stops, often at its first step in the second functional, once it is predicted to gain under 4 meV more in the first or 8 meV in the second, and that gain is counted. One that runs out of steps may have up to 50 meV left. The size correction (after Kumagai and Oba) uses a static permittivity of 13.1 to 13.7 by axis.", "Only the nearest neighbours are listed, so longer bonds may be left out.", "The remaining notes are on the crystal's structure and ground state.", "The gap in r²SCAN is typically 20 to 30% too narrow, by our tests."], "caution": "Some of these results are doubtful; see the notes after them.", "structure": {"origin_choice": 2, "cell": {"a": 4.397, "c": 9.608}, "sites": [["Ba", "2c", 0.25, 0.25, 0.346], ["Mg", "2a", 0.75, 0.25, 0], ["As", "2c", 0.25, 0.25, 0.8401], ["F", "2b", 0.75, 0.25, 0.5]], "relaxed_in": "r²SCAN", "starting_structure": "a calculated one, made by putting other elements into a structure from the Materials Project or the Crystallography Open Database and relaxing it with the learned potential PET-OMat"}, "values": {"host_band_gap_eV": 2.2, "stable_charges": [1, 0], "further_charges_may_be_stable": true, "transition_levels": [{"charges": "+1/0", "above_valence_band_eV": 2.17, "below_conduction_band_eV": 0.03, "kind": "shallow donor"}], "formation_energy_with_fermi_level_at_valence_band_top_eV": {"+1": -1.46, "0": 0.71}, "formation_energy_with_fermi_level_in_mid_gap_eV": -0.36, "growth_for_these_energies": {"favours_the_defect": "most", "chemical_potentials_from_elements_at_0_K_eV": {"Al": 0.0, "Mg": -0.78}, "in_equilibrium_with": ["elemental Al", "solid BaF₂ from the Materials Project", "solid Ba₃Al₃As₅ from the Materials Project", "solid Ba₂Mg₃F₁₀ from the Materials Project"]}}, "ground_state": {"method": "r²SCAN", "program": "our DFT code", "energy_above_hull_meV_per_atom": 0, "magnetic_order": "none"}, "notes_on_the_results": {"notes": ["Aligned by the mean electrostatic potential, HSE06's valence-band top lies 0.24 eV below r²SCAN's, and its conduction-band bottom 0.02 eV above r²SCAN's, whose gap is 1.93 eV with the supercell's settings. Unless it is said below, a deep level stays put while those edges move, so its depth changes by that edge's shift.", "The formation energies and levels are from single points in our DFT code with r²SCAN, at the same k-point, on the structures that VASP relaxed: the perfect cell's and the defect's at a charge of +1. The elements' energies are our DFT code's too, as the chemical potentials are. The structures, the spins, the orbitals that decide which states count and the band masses are VASP's. So are r²SCAN's own gap and band edges above.", "The level (+1/0) is shallow: no deeper state of its electron was found by a search that began in PBEsol, and a hydrogen-like model with a calculated band mass of 0.45 free-electron masses binds it by roughly 0.034 eV.", "At a charge of +1, it has 4 As at 2.54 Å and 4 Mg at 3.13 Å, where Mg had 4 As at 2.68 Å and 4 Mg at 3.11 Å.", "At a charge of −1 the extra electrons spread widely from each of the search's usual starting structures that settled in PBEsol, whose conduction band lies too low. So four distorted starting structures were relaxed again at a k-point where that band lies 0.38 eV higher. None gave a settled structure with those electrons localised in the gap. A DX centre isn't ruled out.", "F₂ is taken as no richer than at 1000 K and 1 bar, and all else is at 0 K. With the Fermi level less than 1.46 eV above the valence-band top its energy is below zero, so it would form until it had pushed the Fermi level back."]}, "run_times": {"this_property": ["Our DFT code, r²SCAN single point (8 atoms, 64 k-points): 8 s on 4 vCPUs (AMD EPYC).", "Our DFT code, HSE06 single point (8 atoms, 64 k-points): 23 s on 16 vCPUs (AMD EPYC).", "Our DFT code, r²SCAN single point with band energies (8 atoms, 147 k-points, bands at 4 k-points): 8 s on 4 vCPUs (AMD EPYC).", "Our DFT code, r²SCAN DFPT Γ-point phonons, permittivity and Born charges with their ground state (8 atoms, 72 k-points, further k-points of its own for the field's response): 32 s on 16 vCPUs (AMD EPYC).", "pydefect, finite-size charge corrections, 9 runs: 3 s each on 4 vCPUs (AMD EPYC), summing to 27 s.", "Our DFT code, r²SCAN single point, 2 runs (48 atoms, 1 k-point): 18 s (charged cell) and 38 s on 4 vCPUs (Intel Xeon).", "Its runs, timed or not, include those on the perfect crystal, and any on an element, but not those behind its hull of competing phases."]}}